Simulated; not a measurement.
{"material": "amorphous Si₅₆Mg₃₆Al₈ oxide", "nominal_atomic_percent": {"Al": 3.08, "Mg": 13.85, "O": 61.54, "Si": 21.54}, "how_its_cells_were_made": "The learned potential PET-MAD-S 1.6 cooled 6 melts of about 100 atoms (starting temperature 3600 to 4100 K) at 79 to 90 K/ps, with its pressure corrected to DFT's, to 45% of their starting temperature, and then to 300 K in a few ps. VASP, in r²SCAN+rVV10 without spin, then relaxed each glass's atoms and volume at 0 K. Springs kept the hot anions from pairing. So fast a quench leaves more disorder than a real glass has, and the composition may really crystallise or unmix.", "cells": 6, "density": {"method": "The volume that VASP's r²SCAN+rVV10 gave after the learned potential's quench.", "known_error": "It was 4% from the measured density (root mean square) in 45 oxide glasses and dense films.", "g_per_cm3": 2.62}, "thermal_conductivity": {"method": "Calculated by the harmonic theory of Allen and Feldman, in r²SCAN+rVV10 without spin, by our plane-wave PAW DFT code. That relaxed each cell's atoms again at its volume, to 0.003 eV/Å, and found its force constants by perturbation theory, at 500 eV and Γ. They were interpolated to 4×4×4 wavevectors, with the long-ranged forces of the Born charges. A mode's diffusivity sums its couplings to the others by the heat flux, and we gave that sum's delta function a Gaussian's standard deviation of 1.4 to 1.5 meV, which is four spacings of the lower half of the modes. The modes have Bose–Einstein statistics, and the structure is frozen at every temperature. Anharmonicity, the long free paths of sound waves, any electrons' heat and a film's interfaces are left out.", "known_error": "It usually reads low, and it failed its check on films. For about 55 bulk oxide glasses at room temperature, it gave a median 0.8 of the measured value, and 0.65 to 1.1 for eight in ten. About a quarter of those were measured as diffusivities, which we multiplied by our own heat capacities. For 19 oxide and nitride films the median was 0.8 too, but that range was 0.5 to 1.6, and it predicted the changes between one laboratory's films no better than assuming none. In–Zn and In–Ga–Zn oxides read 0.45 to 0.75, and no oxide of Hf or Zr could be checked. Other temperatures are nearly unchecked, and the cold values can be much lower still, as Si₃N₄'s was at 100 K.", "numerical_tests": "In tests on three to fourteen oxide cells each, other k-points, a higher cutoff or HSE06 moved the value at 300 K by under 2%. Twice the atoms moved Al₂O₃'s by 2%, and SiO₂'s by −1 ± 8%. VASP's force constants, with our own sum, agreed within 3% in two cells.", "at_300_k_w_per_m_k": 1.01, "its_standard_error_over_the_cells": 0.03, "by_cell_at_300_k_w_per_m_k": {"1": 1.02, "2": 0.998, "3": 0.906, "4": 1.06, "5": 0.956, "6": 1.09}, "thermal_diffusivity_at_300_k_mm2_per_s": 0.485, "by_temperature_w_per_m_k": {"100 K": 0.474, "150 K": 0.684, "200 K": 0.829, "250 K": 0.931, "300 K": 1.01, "400 K": 1.1, "500 K": 1.16, "600 K": 1.2}}, "minimum_thermal_conductivity": {"method": "Cahill and Pohl's formula, for comparison, with the speeds of sound from Voigt's averages of VASP's r²SCAN+rVV10 elastic constants. For those a learned potential proposed how the ions follow a strain.", "known_error": "For about 75 oxides and nitrides, the value at 300 K was a median 1.0 times the measured one, and 0.7 to 1.6 for eight in ten. Such cells' Young's moduli average about a fifth under the measured ones, so the speeds are probably a tenth low.", "longitudinal_and_transverse_speeds_km_per_s": [6.41, 3.59], "at_300_k_w_per_m_k": 1.2, "at_high_temperature_w_per_m_k": 1.4}, "thermodynamics": {"method": "Our harmonic sums over the same r²SCAN+rVV10 modes of our DFT code, at constant volume.", "known_error": "They weren't checked against measurements. They leave out anharmonicity, expansion, the glass transition and the configurational entropy.", "heat_capacity_j_per_g_k": {"100 K": 0.276, "150 K": 0.445, "200 K": 0.585, "250 K": 0.698, "300 K": 0.79, "400 K": 0.923, "500 K": 1.01, "600 K": 1.07}, "vibrational_entropy_at_300_k_j_per_k_and_mole_of_atoms": 14.8, "zero_point_energy_mev_per_atom": 94.3}, "vibrations": {"method": "Our sums over the same harmonic r²SCAN+rVV10 modes and Allen–Feldman diffusivities of our DFT code, with the cells pooled. A participation ratio is 1 where all atoms share a mode's energy equally.", "known_error": "They weren't checked against measurements. In four cells of various glasses, VASP's wavenumbers agreed within about 5 cm⁻¹ (root mean square). So small a cell describes the lowest band poorly, and overstates a localised mode's participation ratio.", "columns": ["per cent of the modes", "their mean diffusivity in mm²/s", "per cent of the conductivity at 300 K", "their mean participation ratio at Γ", "per cent of the infrared intensity at Γ, by the Born charges of every cell"], "by_wavenumber_per_cm": {"0 to 100": [4.9, 0.907, 14.3, 0.44, 0.3], "100 to 200": [13.0, 0.672, 27.1, 0.47, 1.8], "200 to 300": [14.1, 0.548, 22.2, 0.45, 3.7], "300 to 400": [13.9, 0.455, 16.3, 0.46, 7.1], "400 to 500": [12.5, 0.361, 10.1, 0.46, 11.4], "500 to 600": [9.4, 0.284, 5.1, 0.37, 8.8], "600 to 700": [5.2, 0.196, 1.6, 0.3, 4.1], "700 to 800": [5.3, 0.17, 1.1, 0.23, 4.9], "800 to 900": [3.5, 0.079, 0.3, 0.12, 7.8], "900 to 1000": [6.7, 0.153, 0.7, 0.15, 21.9], "1000 to 1100": [6.9, 0.207, 0.8, 0.18, 18.1], "1100 to 1200": [4.1, 0.233, 0.4, 0.12, 8.8], "1200 to 1300": [0.5, 0.146, 0.0, 0.04, 1.3]}}, "dielectric_response": {"method": "Perturbation theory in r²SCAN+rVV10 by our DFT code, on a shifted 2×2×2 mesh, with the ions' part from the harmonic modes at Γ. One soft mode can dominate that part in a cell, so these are medians over every cell.", "known_error": "These weren't themselves checked against measurements. In 356 oxide cells both constants were a median 2% above those of a method in VASP, whose static constant erred by about 25% against measured oxides. That one was 1.6 to 1.8 times too high for five of nine films with much La or Zr, and only 0.4 to 0.6 of the four highest measured constants, those of Nb₂O₅, SrTa₂O₆, LaLuO₃ and a bismuth borate.", "electronic_dielectric_constant": 2.45, "static_dielectric_constant": 6.37, "mean_born_charges_e": {"Al": 2.66, "Mg": 2.03, "O": -1.68, "Si": 3.1}}, "run_times": ["r²SCAN+rVV10 relaxation, perturbation theory with a field and Allen–Feldman sums in our DFT code, 6 runs (99 to 101 atoms): 364 to 492 s each on 16 vCPUs (AMD EPYC, Intel Xeon)."]}